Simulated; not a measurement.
{"formula": "Ba5In2Sn", "space_group": "I4/mcm", "property": "relaxed structure and formation energy", "method": {"name": "r²SCAN", "program": "dft", "known_error": "On alloys and other crystals with few anions or none in our tests, it missed measured formation enthalpies by 0.05 eV per atom and volumes by 1.5% on average. Its competing phases and elements may have used any of our builds. Put on one zero, their energies agreed within 0.13 meV per atom in nine of ten, but about one magnetic run in fifty ended in another state."}, "notes": ["A learned potential took the relaxation's first steps, and DFT finished it. No distortion of lower symmetry was looked for, except any that an order of spins or orbitals brings, so the crystal may be unstable against one.", "The values with spin–orbit coupling rest on a further run, with no atom moved and the spins started along c. All the others leave it out.", "The hull is built from a list of measured and predicted phases of these elements, in the same method. Most of those were relaxed by a learned potential and then loosely by DFT, which in a few left the potential's cell as it was.", "The states at the Fermi level are averaged over about 0.1 eV.", "A label such as Ba1 counts that element's sites, in the structure's order.", "The formation energy is relative to bcc Ba, tetragonal In and grey Sn.", "Our list of phases has no other structure of this formula, so none was compared.", "r²SCAN puts grey tin, the reference for Sn, about 0.1 eV per atom too far below white tin, the metal (against the real difference in Mehl et al., arXiv:2010.07168). So a metal's formation energy can be about 0.1 eV too high for each Sn atom, as our fit to measured intermetallics also finds, with a wide scatter. That changes its energy above the hull only where elemental Sn is a competing phase."], "caution": "Some of these results are doubtful; see the notes after them.", "structure": {"cell": {"a": 9.097, "c": 17.266}, "sites": [["Ba", "4c", 0, 0, 0], ["Ba", "16l", 0.1821, 0.6821, 0.1459], ["In", "8h", 0.3902, 0.8902, 0], ["Sn", "4a", 0, 0, 0.25]], "relaxed_in": "r²SCAN", "before_relaxation": {"source": "a calculated one from the Alexandria database", "space_group": "I4/mcm", "cell": {"a": 9.031, "c": 17.603}, "sites": [["Ba", "4c", 0, 0, 0], ["Ba", "16l", 0.1795, 0.6795, 0.147], ["In", "8h", 0.3871, 0.8871, 0], ["Sn", "4a", 0, 0, 0.25]]}}, "values": {"formation_energy_eV_per_atom": -0.568, "energy_above_hull_meV_per_atom": 29, "cohesive_energy_eV_per_atom": 2.85, "band_gap_eV": 0.0, "states_at_fermi_level_per_eV_per_atom": 0.48, "unenhanced_sommerfeld_coefficient_mJ_per_K2_per_mol_of_atoms": 1.14, "density_g_per_cm3": 4.81, "volume_Å3_per_atom": 44.65, "magnetic_order": "ferromagnetic", "kind_of_order_is_decided_in_this_method": false, "net_moment_μB_per_formula_unit": 1.65, "formation_energy_with_spin_orbit_eV_per_atom": -0.573, "band_gap_with_spin_orbit_eV": 0.0, "states_at_fermi_level_with_spin_orbit_per_eV_per_atom": 0.5, "dimensions_of_bonding": 3, "is_polar": false, "nearest_neighbours_Å": {"In–In": 2.82, "Ba–In": 3.68, "Ba–Sn": 3.79}, "neighbours": {"Ba1": "4 In at 3.69 Å, 8 Ba at 4.18 Å and 2 Sn at 4.32 Å", "Ba2": "3 In (1 at 3.68 and 2 at 3.72 Å), 2 Sn at 3.79 Å and 8 Ba (3 at 4.00 to 4.18 and 5 at 4.69 to 4.71 Å)", "In": "1 In at 2.82 Å and 8 Ba (2 at 3.68, 2 at 3.69 and 4 at 3.72 Å)", "Sn": "10 Ba (8 at 3.79 and 2 at 4.32 Å)"}, "lowest_mixture_of_other_formulas": [{"formula": "Ba2Sn", "space_group": "Pnma", "share_of_atoms": 0.375, "formation_energy_eV_per_atom": -0.769, "structure_is_from": "the Materials Project"}, {"formula": "BaIn", "space_group": "Cmcm", "share_of_atoms": 0.338, "formation_energy_eV_per_atom": -0.579, "structure_is_from": "the Materials Project"}, {"formula": "Ba28In11", "space_group": "Imm2", "share_of_atoms": 0.287, "formation_energy_eV_per_atom": -0.395, "structure_is_by_analogy": true}], "energy_above_that_mixture_meV_per_atom": 29}, "notes_on_the_results": {"notes": ["The relaxed crystal is itself among the listed phases, one from Alexandria.", "The magnetic order is undecided, since the lowest states are too close to rank with confidence. DFT often gives a metal weak moments that the real one lacks, so this one's may not be real."]}, "run_times": {"relaxation_and_ground_state": ["The learned potential PET-MAD, first guess at the structure, which DFT may not use (16 atoms): 16 s on 4 vCPUs (AMD EPYC).", "r²SCAN single point, 2 runs (16 atoms): 18 s (75 k-points, light settings) and 54 s (16 k-points, spin-polarised) on 4 vCPUs.", "r²SCAN single point, 8 runs (spin-polarised, light settings): from 11 s to 35 s (both of those: 16 atoms, 75 k-points) on 16 vCPUs (AMD EPYC), summing to 2.6 min.", "r²SCAN relaxation, 4 runs (16 atoms): from 13 s (147 k-points, 2 steps) to 67 s (75 k-points, spin-polarised, 7 steps) on 16 vCPUs (AMD EPYC), summing to 2.2 min.", "r²SCAN single point with band energies (16 atoms, 147 k-points, bands at 38 k-points, spin-polarised): 39 s on 16 vCPUs (AMD EPYC).", "r²SCAN single point with density of states (16 atoms, 32 k-points, 256-point k-mesh for the density of states, spin-polarised): 30 s on 16 vCPUs (AMD EPYC).", "r²SCAN+SOC single point with density of states (16 atoms, 32 k-points, 256-point k-mesh for the density of states): 56 s on 16 vCPUs (AMD EPYC).", "Together these used 1.9 vCPU-hours."]}}